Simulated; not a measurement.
{"formula": "SrCaCrNbO6", "space_group": "Pc", "property": "refractive index and optical absorption", "method": {"name": "r²SCAN+U by independent particles, moved to HSE06's gap, without excitons, local fields, phonons or spin–orbit coupling", "program": "dft", "known_error": "We have no test on magnets, and in our tests on 54 other crystals with direct gaps over 1.2 eV, it missed the refractive index measured below the gap by 3% on average."}, "notes": ["In a magnet one shift for all transitions is crude, and those within an ion's own shell, which colour many such crystals, are missing.", "The onsets share the error of HSE06's gap. In our tests on 44 magnetic insulators of 3d metals, HSE06 missed the measured gap, mostly an edge of absorption, by 0.7 eV on average, and was usually too wide.", "The remaining notes are on the crystal's structure and ground state.", "In our tests on oxides, the gap in r²SCAN with a U missed measured ones by 0.5 eV on average, and was about as often too wide as too narrow.", "r²SCAN+U can choose the wrong magnetic order, or give one to a crystal that really has none."], "structure": {"cell": {"a": 5.507, "b": 5.541, "c": 9.541, "beta": 125.2}, "sites": [["Sr", "2a", 0, 0.2304, 0], ["Ca", "2a", 0.4867, 0.2882, 0.4982], ["Cr", "2a", 0.2462, 0.2488, 0.7494], ["Nb", "2a", 0.7468, 0.2478, 0.2501], ["O", "2a", 0.0707, 0.0372, 0.2872], ["O", "2a", 0.4427, 0.4747, 0.2212], ["O", "2a", 0.4969, 0.0365, 0.7115], ["O", "2a", 0.55, 0.2669, -0.0001], ["O", "2a", 0.9211, 0.2405, 0.4994], ["O", "2a", 1.0024, 0.4755, 0.7801]], "relaxed_in": "r²SCAN+U (U = 1 eV on Cr)", "starting_structure": "a calculated one from the Materials Project"}, "values": {"refractive_index_at_long_wavelengths": 2.15, "electronic_permittivity": 4.63, "refractive_index_at_589_nm": 2.22, "birefringence_at_long_wavelengths": 0.007, "birefringence_at_589_nm": 0.007, "abbe_number": 24, "onset_of_direct_absorption_at_1_per_μm_eV": 4.15, "onset_above_band_gap_eV": 0.2, "onset_of_direct_absorption_at_10_per_μm_eV": 4.5, "direct_absorption_at_589_nm_per_μm": 0, "efficiency_of_an_ideal_solar_cell_0.5_μm_thick_by_direct_absorption_percent": 0.0}, "ground_state": {"method": "r²SCAN+U", "program": "dft", "energy_above_hull_meV_per_atom": 13, "magnetic_order": "antiferromagnetic"}, "notes_on_the_results": {"notes": ["Every transition is moved up by 1.25 eV, which makes the least direct gap 3.97 eV, as in HSE06. That is also its band gap, to within 0.02 eV.", "The transition across r²SCAN+U's least direct gap is forbidden or nearly so: its Kane energy 2|p|²/m is under 0.01 eV. The first transition at that point whose mean Kane energy is 1 eV or more lies 1.47 eV higher.", "Some polarisation reaches 1 per μm at 4.03 eV, and at 4.22 eV all of them do, a spread of 0.19 eV. The first polarisation lies nearly perpendicular to the ab plane and the last at 4° from a, 80° apart. In between, the strongest absorption falls back to 1.8 per μm, at 4.14 eV.", "Up to 11 eV, the mean ε₂, smoothed, has peaks of 3.6 at 4.8 eV, 8.1 at 6.5 eV and 4.1 at 10.0 eV."]}, "run_times": {"this_property": ["HSE06 single point with band energies (40 atoms, 16 k-points, bands at 3 k-points, spin-polarised): 3.6 min on 16 vCPUs (AMD EPYC).", "r²SCAN+U single point with independent-particle optics, 2 runs (40 atoms, 75 k-points, spin-polarised): 2.0 min (1 k-point for the optics, 140 empty bands) and 87 min (188 empty bands) on 16 vCPUs (AMD EPYC).", "Together these used 25 vCPU-hours."]}}